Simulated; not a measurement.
{"formula": "Ni2VSn", "space_group": "Fm-3m", "property": "relaxed structure and ground state", "method": {"name": "PBE", "program": "dft", "in_general": "The crystal is relaxed with density functional theory in a plane-wave PAW code, using PBE, a GGA functional, with spin. DFT starts from a learned potential's guess (PET-MAD or PET-OMat) where that lies near the starting structure, and from the starting structure too where the guess goes far. A few collinear magnetic orders are tried wherever a moment survives, and the relaxation keeps the starting symmetry unless such an order lowers it. All this is at 0 K, for perfectly ordered crystals, without zero-point energy, spin–orbit coupling, a Hubbard U or long-range dispersion forces."}, "structure": {"cell": {"a": 6.059}, "sites": [["Ni", "8c", 0.25, 0.25, 0.25], ["V", "4a", 0, 0, 0], ["Sn", "4b", 0.5, 0.5, 0.5]], "relaxed_in": "PBE", "starting_structure": "a measured one from the Crystallography Open Database", "before_relaxation": {"space_group": "Fm-3m", "cell": {"a": 6.035}, "sites": [["Ni", "8c", 0.25, 0.25, 0.25], ["V", "4a", 0, 0, 0], ["Sn", "4b", 0.5, 0.5, 0.5]]}}, "values": {"volume_Å3_per_atom": 13.9, "density_g_per_cm3": 8.57, "formation_energy_eV_per_atom": -0.112, "band_gap_eV": 0.0, "magnetic_order": "antiferromagnetic", "net_spin_moment_μB_per_formula_unit": 0.0, "largest_atomic_spin_moment_μB": 1.14}, "measured": ["Measured at an unlisted temperature: a = 6.035 Å (Dopovidi Akademii Nauk Ukrains'koi RSR, page 1606, 1963; COD 1522212). The relaxed volume is 1.2% larger."], "notes_on_the_results": {"notes": ["Relaxed Ni₂VSn: space group Fm-3m, 4 atoms in the primitive cell, 13.90 Å³ per atom, 8.57 g/cm³", "Neighbours: Ni has 4 Sn at 2.62 Å, 4 V at 2.62 Å and 6 Ni at 3.03 Å. V has 8 Ni at 2.62 Å and 6 Sn at 3.03 Å. Sn has 8 Ni at 2.62 Å and 6 V at 3.03 Å.", "Formation energy: −0.112 eV per atom, from ferromagnetic fcc Ni (space group Fm-3m), bcc V (space group Im-3m) and grey Sn (space group Fd-3m).", "Magnetism: antiferromagnetic, with no net moment. Spins are opposed in half of the V–V pairs at 4.28 Å and in all at 6.06 Å. The spins form alternating (111) layers, 3.5 Å apart. The moments within atomic spheres, whose radii are about 0.4 of each atom's shortest bond and so grow with it, are Ni ±0.06, V ±1.14 μB.", "This is the lowest state found from five collinear starts. On the structure relaxed from parallel spins, rougher runs with fewer k-points give the states these energies in meV per V, by the share of V–V pairs that are opposed: this order (half at 4.28 Å and all at 6.05 Å), −17.7; 2/3 at 4.28 Å and 1/3 at 6.05 Å, −12.0; 2/3 at 4.28 Å and none at 6.05 Å, −3.1; parallel (0.7 μB on V), 0. With each relaxed and with the full k-points, this state lies 20 meV per V below parallel spins. The list leaves out the state without moments, which lies at +6.2.", "This order strains the crystal by up to 0.5% and shifts atoms by up to 0.04 Å, which is averaged out in the structure above.", "Band gap (PBE): none, so it is a metal. The density of states at the Fermi level, averaged over about 0.1 eV, is 1.22 per eV per atom."]}, "run_times": {"this_calculation": ["PBE single point, 7 runs: from 4 s (4 atoms, 8×8×8 k-mesh, light settings) to 14 s (16 atoms, 128 k-points, spin-polarised, light settings) on 4 vCPUs (AMD EPYC), summing to 52 s.", "PBE single point (8 atoms, 2,048 k-points, spin-polarised): 21 s on 16 vCPUs (Intel Xeon).", "PBE relaxation, 2 runs (4 atoms, spin-polarised): 8 s (9×9×9 k-mesh, 5 steps) and 10 s (16×16×16 k-mesh, 4 steps) on 4 vCPUs (AMD EPYC).", "PBE relaxation (8 atoms, 392 k-points, spin-polarised, 6 steps): 20 s on 16 vCPUs (AMD EPYC).", "PBE single point with band energies (8 atoms, 2,048 k-points, bands at 213 k-points, spin-polarised): 26 s on 16 vCPUs (Intel Xeon).", "Together these used 23 vCPU-minutes."]}}